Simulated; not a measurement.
{"formula": "MgMnGa4Se8", "space_group": "P-4", "property": "phonon spectrum", "method": {"name": "harmonic phonons by finite displacements in r²SCAN+rVV10", "program": "The DFT code for the forces and phonopy 4.13 for the interpolation, with our own scripts for the force constants and sums", "known_error": "In our tests of r²SCAN on magnetic insulators, mostly with a U, the highest optical frequency at Γ, without any longitudinal shift, was typically 1% from the measured one and at worst 35% (17 crystals), and the entropy, which lacks the spins' part, up to 22% too low (4)."}, "notes": ["The force constants are from frozen waves at 8 distinct wavevectors, on a superlattice that is at least 11 Å across.", "Its magnetic state has less symmetry than its space group, as has any distortion that comes with it, which can split modes, and where it makes two kinds of one named point, the softer is listed.", "The LO–TO splitting is from Born charges and ε∞ found by perturbation theory with PBEsol+U, on the crystal as relaxed in PBEsol+U, with a U of 3.9 eV on Mn, so the longitudinal modes and the highest frequency are less sure than the rest.", "The optical frequencies at Γ are without the shift of the longitudinal modes.", "The sums over the modes are given whether or not the crystal survives to each temperature, and leave out anharmonicity, thermal expansion and the spins' part.", "An instability between the calculated wavevectors could be missed, as could a weak one to a uniform strain.", "The Debye temperature is that of a Debye spectrum with the same mean frequency, and can lie far from the usual one, which rests on the sound waves.", "The dispersion's lines are in the reciprocal axes of the conventional cell, and run from Γ up to the wave that doubles the primitive cell. A point with * is interpolated, which is least sure for the lowest branches, and can make a real mode imaginary. At ζ = 0 the longitudinal modes have their shift for that direction. The moments make some equivalent directions unlike. Each line is only one of those, and its indices don't say which.", "The remaining notes are on the crystal's structure and ground state.", "Without a U, the gap in r²SCAN+rVV10 of a compound with moments on an open d shell can be several times too narrow.", "r²SCAN+rVV10 can choose the wrong magnetic order, or give one to a crystal that really has none."], "structure": {"cell": {"a": 5.685, "c": 10.767}, "sites": [["Mg", "1a", 0, 0, 0], ["Mn", "1d", 0.5, 0.5, 0.5], ["Ga", "1b", 0, 0, 0.5], ["Ga", "1c", 0.5, 0.5, 0], ["Ga", "2g", 0, 0.5, 0.2508], ["Se", "4h", 0.2327, 0.2484, 0.634], ["Se", "4h", 0.2537, 0.73, 0.8636]], "relaxed_in": "r²SCAN+rVV10", "starting_structure": "a calculated one, made by putting other elements into a structure from the Materials Project or the Crystallography Open Database and relaxing it with the learned potential PET-OMat"}, "values": {"has_imaginary_modes": false, "highest_frequency_cm-1": 316, "optical_frequencies_at_gamma_cm-1": [62, 62, 71, 71, 78, 79, 79, 86, 86, 90, 100, 101, 105, 105, 121, 132, 135, 179, 181, 201, 204, 212, 212, 222, 226, 236, 236, 238, 238, 243, 250, 250, 253, 258, 258, 262, 289, 289, 307], "highest_longitudinal_frequency_at_gamma_cm-1": 315, "frequencies_at_zone_boundary_cm-1": {"Z": [38, 38, 39, 39, 53, 55, 75, 75, 80, 80, 84, 94, 95, 95, 98, 98, 114, 114, 139, 139, 183, 184, 196, 198, 212, 212, 230, 236, 236, 238, 238, 240, 240, 253, 253, 256, 256, 262, 269, 287, 287, 316], "R": [43, 44, 57, 57, 69, 70, 77, 79, 82, 86, 89, 90, 93, 101, 104, 110, 118, 122, 140, 140, 162, 166, 191, 192, 211, 219, 220, 223, 227, 241, 241, 245, 247, 250, 253, 255, 257, 264, 268, 285, 290, 304], "M": [44, 46, 55, 56, 58, 59, 65, 65, 70, 70, 75, 78, 91, 98, 102, 102, 124, 124, 159, 159, 185, 185, 188, 192, 215, 215, 225, 226, 226, 242, 242, 245, 246, 248, 248, 256, 258, 261, 264, 288, 288, 299], "X": [49, 51, 55, 56, 61, 63, 70, 72, 82, 85, 94, 98, 98, 102, 106, 109, 117, 119, 140, 140, 165, 169, 189, 189, 213, 218, 220, 222, 229, 241, 241, 246, 247, 251, 253, 256, 256, 261, 270, 285, 290, 307], "A": [54, 56, 58, 58, 58, 59, 65, 65, 76, 76, 76, 82, 83, 84, 92, 92, 128, 128, 165, 168, 179, 184, 184, 186, 215, 215, 226, 226, 228, 242, 242, 245, 246, 247, 247, 257, 258, 262, 264, 288, 288, 298]}, "dispersion_cm-1": {"(ζ, 0, 0)": {"ζ = 0": [0, 0, 0, 62, 62, 71, 71, 78, 79, 80, 86, 86, 90, 100, 101, 105, 106, 121, 132, 135, 179, 181, 201, 204, 212, 214, 222, 226, 236, 236, 238, 243, 244, 250, 253, 255, 258, 262, 268, 289, 302, 307], "ζ = 1/4*": [32, 35, 47, 56, 64, 66, 73, 77, 84, 85, 86, 91, 93, 95, 103, 107, 109, 121, 135, 139, 174, 177, 189, 198, 213, 218, 222, 223, 232, 238, 240, 244, 247, 250, 253, 258, 258, 260, 268, 287, 298, 305], "ζ = 1/2": [49, 51, 55, 56, 61, 63, 70, 72, 82, 85, 94, 98, 98, 102, 106, 109, 117, 119, 140, 140, 165, 169, 189, 189, 213, 218, 220, 222, 229, 241, 241, 246, 247, 251, 253, 256, 256, 261, 270, 285, 290, 307]}, "(ζ, ζ, 0)": {"ζ = 0": [0, 0, 0, 62, 62, 71, 71, 78, 79, 80, 86, 86, 90, 100, 101, 105, 106, 121, 132, 135, 179, 181, 201, 204, 212, 214, 222, 226, 236, 236, 238, 243, 244, 250, 253, 255, 258, 262, 268, 289, 302, 307], "ζ = 1/4*": [36, 51, 53, 59, 60, 66, 72, 74, 78, 82, 84, 88, 91, 95, 95, 108, 117, 123, 140, 151, 176, 179, 181, 196, 215, 219, 222, 224, 230, 239, 240, 244, 248, 250, 255, 256, 260, 260, 265, 288, 293, 300], "ζ = 1/2": [44, 46, 55, 56, 58, 59, 65, 65, 70, 70, 75, 78, 91, 98, 102, 102, 124, 124, 159, 159, 185, 185, 188, 192, 215, 215, 225, 226, 226, 242, 242, 245, 246, 248, 248, 256, 258, 261, 264, 288, 288, 299]}, "(0, 0, ζ)": {"ζ = 0": [0, 0, 0, 62, 62, 71, 71, 78, 79, 79, 86, 86, 90, 101, 101, 105, 105, 124, 132, 135, 179, 181, 201, 204, 212, 212, 226, 236, 236, 236, 238, 238, 243, 250, 250, 258, 258, 261, 268, 289, 289, 315], "ζ = 1/4*": [20, 20, 28, 54, 54, 74, 74, 76, 80, 80, 81, 89, 89, 98, 103, 103, 107, 120, 136, 138, 180, 182, 199, 201, 212, 212, 228, 236, 236, 237, 238, 238, 242, 251, 251, 257, 257, 261, 269, 288, 288, 316], "ζ = 1/2": [38, 38, 39, 39, 53, 55, 75, 75, 80, 80, 84, 94, 95, 95, 98, 98, 114, 114, 139, 139, 183, 184, 196, 198, 212, 212, 230, 236, 236, 238, 238, 240, 240, 253, 253, 256, 256, 262, 269, 287, 287, 316]}}, "density_of_states": {"bin_width_cm-1": 20, "percent_of_modes": [0, 2, 8, 12, 13, 6, 5, 3, 4, 5, 5, 9, 17, 5, 6, 2]}, "mean_frequency_cm-1": 166, "mean_frequency_by_element_cm-1": {"Mg": 251, "Mn": 163, "Ga": 177, "Se": 149}, "debye_temperature_of_the_mean_frequency_K": 318, "widest_gap_cm-1": 15, "branch_groups": [{"branches": 24, "range_cm-1": [0, 204], "kinetic_energy_percent": {"Se": 70, "Ga": 22}}, {"branches": 15, "range_cm-1": [211, 270], "kinetic_energy_percent": {"Se": 44, "Ga": 43, "Mn": 11}}, {"branches": 3, "range_cm-1": [285, 316], "kinetic_energy_percent": {"Mg": 73, "Se": 20}}], "zero_point_energy_meV_per_atom": 30.8, "vibrational_free_energy_meV_per_atom": {"50 K": 30, "100 K": 25, "200 K": 5, "298 K": -27, "600 K": -167, "1000 K": -411}, "vibrational_entropy_J_per_K_mol_atoms": {"50 K": 4.8, "100 K": 13.0, "200 K": 26.3, "298 K": 35.3, "600 K": 52.2, "1000 K": 64.8}, "isochoric_heat_capacity_J_per_K_mol_atoms": {"50 K": 8.2, "100 K": 15.8, "200 K": 21.7, "298 K": 23.4, "600 K": 24.5, "1000 K": 24.8}, "isochoric_specific_heat_at_298_K_J_per_g_K": 0.331, "mean_on_site_force_constant_N_per_m": {"Mg": 100, "Mn": 102, "Ga": 159, "Se": 130}, "rms_displacement_along_one_axis_at_298_K_Å": {"Mg": 0.12, "Mn": 0.119, "Ga": 0.108, "Se": 0.108}, "rms_displacement_along_one_axis_at_0_K_Å": {"Mg": 0.06, "Mn": 0.051, "Ga": 0.045, "Se": 0.045}, "rms_displacement_by_axis_at_298_K_Å": {"Mg": {"c": 0.13, "perpendicular to c": 0.114}, "Mn": {"c": 0.13, "perpendicular to c": 0.114}, "Ga": {"c": 0.105, "perpendicular to c": 0.109}, "Se": {"c": 0.11, "perpendicular to c": 0.107}}}, "ground_state": {"method": "r²SCAN+rVV10", "program": "dft", "energy_above_hull_meV_per_atom": 0, "magnetic_order": "antiferromagnetic"}, "notes_on_the_results": {"notes": ["The zone's boundary is listed only where a wave doubles the cell. The softest mode there has 60% of its kinetic energy on Se, 28% on Ga and 12% on Mn, and moves the atoms mostly perpendicular to c. Mn moves furthest.", "The forces are those of its calculated antiferromagnetic order at 0 K."]}, "run_times": {"this_property": ["r²SCAN+rVV10 single point, 201 runs (spin-polarised): from 26 s (28 atoms, 32 k-points) to 2.4 min (56 atoms, 16 k-points) on 16 vCPUs, summing to 3.8 h.", "PBEsol+U single point (28 atoms, 16 k-points, spin-polarised): 33 s on 4 vCPUs (AMD EPYC).", "PBEsol+U single point (28 atoms, 64 k-points, spin-polarised): 36 s on 16 vCPUs (AMD EPYC).", "PBEsol+U relaxation (28 atoms, 16 k-points, spin-polarised, 5 steps): 22 s on 16 vCPUs (AMD EPYC).", "PBEsol+U single point with band energies, 4 runs (28 atoms, 64 k-points, spin-polarised): from 43 s (bands at 16 k-points) to 89 s (bands at 47 k-points) on 16 vCPUs (AMD EPYC), summing to 3.9 min.", "PBEsol+U DFPT permittivity and Born charges with their ground state (28 atoms, 24 k-points, further k-points of its own for the field's response, spin-polarised): 3.7 min on 16 vCPUs (AMD EPYC).", "phonopy, phonon spectrum and thermal properties from given force constants (14 atoms): 3 s on 4 vCPUs (AMD EPYC).", "phonopy, phonon density of states from given force constants (14 atoms): 2 s on 4 vCPUs (AMD EPYC).", "phonopy, phonon dispersion from given force constants (14 atoms): 2 s on 4 vCPUs (AMD EPYC).", "Together these used 63 vCPU-hours."]}}